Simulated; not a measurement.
{"formula": "La4Cu3Al", "space_group": "Pmm2", "property": "electric field gradients and quadrupole couplings", "method": {"name": "r²SCAN", "program": "dft", "known_error": "In our tests on 74 crystals, none a known magnet or with a U, 83 quadrupole couplings lay typically 10% from the measured ones, but small ones can be far off, and in four salts with nearly degenerate d orbitals Fe's Mössbauer splittings were mostly 1.6 to 3 times too large."}, "notes": ["The gradients are for atoms at rest. Vzz is the tensor's principal value of largest size. A coupling is the size of eQVzz/h, for the isotope's tabulated quadrupole moment Q (Stone, IAEA, INDC(NDS)-0833, 2021). A site's number counts its element's sites in the structure's order.", "The gradients are those of the magnetic state, whose order, uneven filling of the orbitals or slight distortion can give a site a gradient or an asymmetry that the structure's symmetry forbids. Where it makes a site's atoms differ, the largest is given. An NQR line leaves out the hyperfine field of that order, which would split it."], "caution": "Some of these results are doubtful; see the notes after them.", "structure": {"cell": {"a": 3.964, "b": 4.552, "c": 11.528}, "sites": [["La", "1a", 0, 0, 0], ["La", "1b", 0, 0.5, 0.3043], ["La", "1c", 0.5, 0, 0.5123], ["La", "1d", 0.5, 0.5, 0.7842], ["Cu", "1a", 0, 0, 0.7081], ["Cu", "1b", 0, 0.5, 0.5903], ["Cu", "1c", 0.5, 0, 0.2078], ["Al", "1d", 0.5, 0.5, 0.0867]], "relaxed_in": "r²SCAN", "starting_structure": "a calculated one from the Alexandria database"}, "values": {"sites": {"La1": {"Vzz_1e21_V_per_m2": -6.12, "asymmetry": 0.91, "isotope": "139La", "quadrupole_coupling_size_MHz": 30.5, "highest_NQR_line_MHz": 5.95}, "La2": {"Vzz_1e21_V_per_m2": 2.74, "asymmetry": 0.36, "isotope": "139La", "quadrupole_coupling_size_MHz": 13.7, "highest_NQR_line_MHz": 2.89}, "La3": {"Vzz_1e21_V_per_m2": 5.45, "asymmetry": 0.99, "isotope": "139La", "quadrupole_coupling_size_MHz": 27.2, "highest_NQR_line_MHz": 5.21}, "La4": {"Vzz_1e21_V_per_m2": -3.35, "asymmetry": 0.73, "isotope": "139La", "quadrupole_coupling_size_MHz": 16.7, "highest_NQR_line_MHz": 3.37}, "Cu1": {"Vzz_1e21_V_per_m2": 5.03, "asymmetry": 0.91, "Vzz_axis": "along a", "isotope": "63Cu", "quadrupole_coupling_size_MHz": 26.8, "highest_NQR_line_MHz": 15.1}, "Cu2": {"Vzz_1e21_V_per_m2": -5.29, "asymmetry": 0.74, "Vzz_axis": "along b", "isotope": "63Cu", "quadrupole_coupling_size_MHz": 28.2, "highest_NQR_line_MHz": 15.3}, "Cu3": {"Vzz_1e21_V_per_m2": 6.15, "asymmetry": 0.48, "Vzz_axis": "along a", "isotope": "63Cu", "quadrupole_coupling_size_MHz": 32.7, "highest_NQR_line_MHz": 17.0}, "Al": {"Vzz_1e21_V_per_m2": 2.04, "asymmetry": 0.11, "isotope": "27Al", "quadrupole_coupling_size_MHz": 7.22, "highest_NQR_line_MHz": 2.16}}}, "ground_state": {"method": "r²SCAN", "program": "dft", "energy_above_hull_meV_per_atom": 59, "magnetic_order": "antiferromagnetic", "kind_of_order_is_decided_in_this_method": false}, "notes_on_the_results": {"notes": ["By Löwdin's projections, Cu1's d orbitals hold 9.69 electrons, and dxy + dx²−y² − (dxz + dyz)/2 − dz² is 0.00, with z along the axis of Vzz; Cu2's d orbitals hold 9.69 electrons, and dxy + dx²−y² − (dxz + dyz)/2 − dz² is 0.00, with z along the axis of Vzz; Cu3's d orbitals hold 9.69 electrons, and dxy + dx²−y² − (dxz + dyz)/2 − dz² is −0.02, with z along the axis of Vzz. These counts move charge from anions to cations, so they compare only between sites with like neighbours, and to about 0.03 electron. A positive imbalance makes Vzz more positive, but uneven p orbitals, which aren't counted, often outweigh it.", "At La1, La2, La3, La4 and Al, a coarser mesh of k-points may change the gradient by up to a quarter, or by 0.04 × 10²¹ V/m² where it is small.", "Where the asymmetry is near 1, Vzz's sign and axis say little.", "The remaining notes are on the crystal's structure and ground state.", "Started from a learned potential's guess instead, DFT relaxes the crystal into another form, with space group Pmm2 and 25.74 Å³ per atom, which is 34 meV per atom lower, and which the energy above the hull doesn't count.", "The magnetic order is undecided, since the lowest states are too close to rank with confidence. DFT often gives a metal weak moments that the real one lacks, so this one's may not be real."]}, "run_times": {"this_property": ["r²SCAN single point with electric field gradients, 2 runs (16 atoms, spin-polarised): 6.3 min (252 k-points) and 7.9 min (440 k-points) on 16 vCPUs (AMD EPYC).", "r²SCAN single point (16 atoms, 252 k-points, spin-polarised): 6.7 min on 16 vCPUs (AMD EPYC).", "Together these used 5.6 vCPU-hours."]}}